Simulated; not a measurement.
{"formula": "Cs2Al2As2O7", "space_group": "Imm2", "property": "orbital make-up of the electronic states", "method": {"name": "r²SCAN, with Löwdin's projections of the states", "program": "our DFT code", "known_error": "In our tests on 61 crystals, our DFT code and VASP agreed within 0.05 eV on a centre and 1 point on a share nine times in ten, but another choice of orbitals often changes a share by 10 to 60% of itself, and typically moves a centre by 0.1 eV, or by 0.3 for an early metal's d and 0.7 for a metal's p."}, "notes": ["Our DFT code projects the states on free atoms' orbitals, made orthogonal by Löwdin's method, and our own script averages over energy, so counts and shares are approximate.", "A shell's centre is the mean energy of the middle 80% of its filled states, over all its element's atoms, and its marks are the means around their 10% and 90% points. Its count includes its share of the bonds, so a formally empty shell has one too.", "What a shell has below the lowest energy that is counted, as in the 2s bands of N, O and F, is left out, so its count can be short.", "Energies are from the valence-band top, and states are counted down to −12 eV, or −17 for Cs 5p and As 4s. A shell may have gaps between its marks, so its centre is a mean and needn't be a level. Weight in a distant band can pull a mark far out, and the centre too.", "The shares of the highest filled and the lowest empty state are means over any states that are degenerate with them. Those within 0.3 eV can differ, since a flatter band nearby can outweigh that state.", "The empty d shell of Cs isn't projected on, so the other atoms' shares take in part of that weight.", "These states are calculated without spin–orbit coupling, which would split Cs 5p.", "The remaining notes are on the crystal's structure and ground state.", "The gap in r²SCAN is typically 20 to 30% too narrow, by our tests."], "caution": "Some of these results are doubtful; see the notes after them.", "structure": {"cell": {"a": 5.485, "b": 10.058, "c": 8.894}, "sites": [["Cs", "2a", 0, 0, 0], ["Cs", "2b", 0, 0.5, 0.1463], ["Al", "4d", 0, 0.162, 0.406], ["As", "4d", 0, 0.2984, 0.7269], ["O", "2a", 0, 0, 0.3429], ["O", "4d", 0, 0.1608, 0.6049], ["O", "8e", 0.2433, 0.2464, 0.8437]], "relaxed_in": "r²SCAN", "starting_structure": "a calculated one from the Materials Project"}, "values": {"filled_shells": {"Cs 5p": {"electrons_per_atom": 5.9, "centre_eV": -7.2, "lower_mark_eV": -7.5, "upper_mark_eV": -6.5}, "Al 3p": {"electrons_per_atom": 0.8, "centre_eV": -3.91, "lower_mark_eV": -7.2, "upper_mark_eV": -1.9}, "As 4s": {"electrons_per_atom": 1.2, "centre_eV": -6.96, "lower_mark_eV": -9.5, "upper_mark_eV": -0.2}, "As 4p": {"electrons_per_atom": 1.8, "centre_eV": -3.8, "lower_mark_eV": -5.7, "upper_mark_eV": -0.3}, "O 2p": {"electrons_per_atom": 5.1, "centre_eV": -2.87, "lower_mark_eV": -6.2, "upper_mark_eV": -1.0}}, "shares_within_0.3_eV_of_the_valence_band_top_percent": {"O 2p": 56, "As 4p": 20, "As 4s": 18, "Al 3p": 1, "the rest": 5}, "shares_within_0.3_eV_of_the_conduction_band_bottom_percent": {"As 4p": 29, "O 2p": 12, "Al 3p": 3, "As 4s": 2, "the rest": 54}, "shares_of_the_highest_filled_state_percent": {"O 2p": 57, "As 4p": 20, "As 4s": 18, "Al 3p": 1, "the rest": 4}, "shares_of_the_lowest_empty_state_percent": {"As 4p": 28, "O 2p": 10, "Al 3p": 3, "As 4s": 2, "the rest": 57}}, "ground_state": {"method": "r²SCAN", "program": "our DFT code", "energy_above_hull_meV_per_atom": 0, "magnetic_order": "none"}, "notes_on_the_results": {"notes": ["The highest energy at which Cs 5p holds most of the states is −6.84 eV, and the next band begins 0.95 eV above that.", "The rest of the states lies in shells that aren't named, such as most elements' outer s, or in no orbital, as between the atoms. At the conduction-band bottom it is so large that the named shells are a poor description. Most metals' empty p shells aren't projected on, so their neighbours' counts and shares take in part of that weight."]}, "run_times": {"this_property": ["Our DFT code, r²SCAN single point with density of states (13 atoms, 5×5×5 k-mesh, 12×12×12 k-mesh for the density of states): 51 s on 16 vCPUs (AMD EPYC)."]}}